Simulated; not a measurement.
{"formula": "Ca3AlN3", "space_group": "P2_1/c", "property": "Raman spectrum", "method": {"name": "harmonic modes at Γ, from force constants, Born charges and Raman tensors by perturbation theory in r²SCAN, with Placzek's formula for a powder's areas at 532 nm and 300 K, off resonance", "program": "The DFT code, with our own scripts for the modes, their symmetries and their areas", "known_error": "In our tests on 40 insulators, half of 110 measured Raman lines were met within 1.4%, and nine in ten within 7%; the line of largest area was the one that is measured strongest in 8 of 10 crystals (whose spectra we took from memory), and no efficiency was set against a measured one."}, "notes": ["Strongest means of largest area. Widths aren't calculated, and a narrow line may stand taller.", "Only a few kinds of bond are examined in naming a mode's motion, so it may also stretch others.", "The remaining notes are on the crystal's structure and ground state.", "The gap in r²SCAN is typically 20 to 30% too narrow, by our tests."], "caution": "Some of these results are doubtful; see the notes after them.", "structure": {"cell": {"a": 6.854, "b": 6.099, "c": 9.761, "beta": 93.83}, "sites": [["Ca", "4e", 0.076, 0.1419, 0.1495], ["Ca", "4e", 0.3529, 0.7175, 0.8047], ["Ca", "4e", 0.3729, 0.2069, 0.9238], ["Al", "4e", 0.1601, 0.5904, 0.0601], ["N", "4e", 0.1033, 0.0389, 0.3823], ["N", "4e", 0.2585, 0.6242, 0.5288], ["N", "4e", 0.3397, 0.0685, 0.6762]], "relaxed_in": "r²SCAN", "starting_structure": "a calculated one from the Materials Project"}, "values": {"lines_allowed_by_symmetry": 42, "strongest_line_cm-1": 85, "strongest_line_percent_of_area": 16, "strongest_line_efficiency_1e-9_per_cm_per_sr": 100, "total_efficiency_1e-9_per_cm_per_sr": 670, "lines": [{"frequency_cm-1": 85, "symmetry": "Ag", "area_percent_of_strongest": 100, "kinetic_energy_and_motion": "Ca 73%, N 25%"}, {"frequency_cm-1": 105, "symmetry": "Bg", "area_percent_of_strongest": 3, "kinetic_energy_and_motion": "Ca 79%, N 20%"}, {"frequency_cm-1": 123, "symmetry": "Bg", "area_percent_of_strongest": 8, "kinetic_energy_and_motion": "Ca 87%"}, {"frequency_cm-1": 126, "symmetry": "Bg", "area_percent_of_strongest": 21, "kinetic_energy_and_motion": "Ca 94%"}, {"frequency_cm-1": 131, "symmetry": "Ag", "area_percent_of_strongest": 25, "kinetic_energy_and_motion": "Ca 94%"}, {"frequency_cm-1": 148, "symmetry": "Ag", "area_percent_of_strongest": 33, "kinetic_energy_and_motion": "Ca 85%"}, {"frequency_cm-1": 161, "symmetry": "Ag", "area_percent_of_strongest": 13, "kinetic_energy_and_motion": "Ca 88%"}, {"frequency_cm-1": 161, "symmetry": "Bg", "area_percent_of_strongest": "<1", "kinetic_energy_and_motion": "Ca 92%"}, {"frequency_cm-1": 197, "symmetry": "Ag", "area_percent_of_strongest": 31, "kinetic_energy_and_motion": "Ca 64%, N 24%"}, {"frequency_cm-1": 206, "symmetry": "Ag", "area_percent_of_strongest": 17, "kinetic_energy_and_motion": "Ca 80%, N 15%"}, {"frequency_cm-1": 213, "symmetry": "Bg", "area_percent_of_strongest": 6, "kinetic_energy_and_motion": "Ca 76%"}, {"frequency_cm-1": 238, "symmetry": "Bg", "area_percent_of_strongest": 15, "kinetic_energy_and_motion": "Ca 56%, N 40%"}, {"frequency_cm-1": 239, "symmetry": "Bg", "area_percent_of_strongest": 23, "kinetic_energy_and_motion": "Ca 78%, N 20%"}, {"frequency_cm-1": 248, "symmetry": "Ag", "area_percent_of_strongest": 12, "kinetic_energy_and_motion": "Ca 82%"}, {"frequency_cm-1": 249, "symmetry": "Bg", "area_percent_of_strongest": 3, "kinetic_energy_and_motion": "Ca 79%, N 17%"}, {"frequency_cm-1": 259, "symmetry": "Ag", "area_percent_of_strongest": 15, "kinetic_energy_and_motion": "Ca 70%, N 21%"}, {"frequency_cm-1": 262, "symmetry": "Bg", "area_percent_of_strongest": 4, "kinetic_energy_and_motion": "Ca 65%, N 23%"}, {"frequency_cm-1": 266, "symmetry": "Ag", "area_percent_of_strongest": 8, "kinetic_energy_and_motion": "Ca 68%, N 23%"}, {"frequency_cm-1": 270, "symmetry": "Ag", "area_percent_of_strongest": 9, "kinetic_energy_and_motion": "Ca 67%, N 32%"}, {"frequency_cm-1": 293, "symmetry": "Bg", "area_percent_of_strongest": 1, "kinetic_energy_and_motion": "N 46%, Al 29%, Ca 25%; turns Al₂N₆ groups"}, {"frequency_cm-1": 297, "symmetry": "Ag", "area_percent_of_strongest": 23, "kinetic_energy_and_motion": "N 56%, Ca 39%"}, {"frequency_cm-1": 311, "symmetry": "Bg", "area_percent_of_strongest": "<1", "kinetic_energy_and_motion": "Ca 44%, N 42%"}, {"frequency_cm-1": 322, "symmetry": "Ag", "area_percent_of_strongest": 2, "kinetic_energy_and_motion": "Ca 50%, N 45%"}, {"frequency_cm-1": 338, "symmetry": "Bg", "area_percent_of_strongest": 8, "kinetic_energy_and_motion": "Ca 62%, N 29%"}, {"frequency_cm-1": 350, "symmetry": "Ag", "area_percent_of_strongest": 3, "kinetic_energy_and_motion": "N 65%, Al 28%; bends Al₂N₆ groups"}, {"frequency_cm-1": 354, "symmetry": "Bg", "area_percent_of_strongest": 3, "kinetic_energy_and_motion": "N 70%, Al 16%; bends Al₂N₆ groups"}, {"frequency_cm-1": 359, "symmetry": "Ag", "area_percent_of_strongest": 9, "kinetic_energy_and_motion": "N 87%; bends Al₂N₆ groups"}, {"frequency_cm-1": 392, "symmetry": "Bg", "area_percent_of_strongest": 96, "kinetic_energy_and_motion": "N 89%; bends Al₂N₆ groups"}, {"frequency_cm-1": 415, "symmetry": "Ag", "area_percent_of_strongest": 15, "kinetic_energy_and_motion": "Al 45%, N 42%; bends Al₂N₆ groups"}, {"frequency_cm-1": 421, "symmetry": "Bg", "area_percent_of_strongest": 11, "kinetic_energy_and_motion": "Al 43%, N 42%, Ca 16%; bends Al₂N₆ groups"}, {"frequency_cm-1": 442, "symmetry": "Ag", "area_percent_of_strongest": 33, "kinetic_energy_and_motion": "Al 48%, N 44%; bends Al₂N₆ groups"}, {"frequency_cm-1": 448, "symmetry": "Bg", "area_percent_of_strongest": "<1", "kinetic_energy_and_motion": "N 57%, Al 37%"}, {"frequency_cm-1": 483, "symmetry": "Ag", "area_percent_of_strongest": 17, "kinetic_energy_and_motion": "N 50%, Al 48%; bends Al₂N₆ groups"}, {"frequency_cm-1": 514, "symmetry": "Bg", "area_percent_of_strongest": 10, "kinetic_energy_and_motion": "Al 52%, N 37%; bends Al₂N₆ groups"}, {"frequency_cm-1": 546, "symmetry": "Ag", "area_percent_of_strongest": 16, "kinetic_energy_and_motion": "N 91%; stretches Al–N antisymmetrically"}, {"frequency_cm-1": 549, "symmetry": "Bg", "area_percent_of_strongest": "<1", "kinetic_energy_and_motion": "N 95%; stretches Al–N antisymmetrically"}, {"frequency_cm-1": 628, "symmetry": "Ag", "area_percent_of_strongest": 12, "kinetic_energy_and_motion": "N 68%, Al 32%; stretches Al–N"}, {"frequency_cm-1": 646, "symmetry": "Bg", "area_percent_of_strongest": 2, "kinetic_energy_and_motion": "N 66%, Al 33%; stretches Al–N"}, {"frequency_cm-1": 656, "symmetry": "Ag", "area_percent_of_strongest": 16, "kinetic_energy_and_motion": "N 85%; stretches Al–N symmetrically"}, {"frequency_cm-1": 662, "symmetry": "Bg", "area_percent_of_strongest": 8, "kinetic_energy_and_motion": "N 78%, Al 21%; stretches Al–N"}, {"frequency_cm-1": 694, "symmetry": "Ag", "area_percent_of_strongest": 8, "kinetic_energy_and_motion": "N 84%, Al 15%; stretches Al–N symmetrically"}, {"frequency_cm-1": 705, "symmetry": "Bg", "area_percent_of_strongest": 4, "kinetic_energy_and_motion": "N 92%; stretches Al–N"}], "optical_modes_by_where_symmetry_allows_them": {"Raman": "21Ag + 21Bg", "infrared": "20Au + 19Bu"}, "mean_electronic_permittivity": 5.27}, "ground_state": {"method": "r²SCAN", "program": "dft", "energy_above_hull_meV_per_atom": 0, "magnetic_order": "none"}, "notes_on_the_results": {"notes": ["The line at 392 cm⁻¹ is 96% as strong as the strongest, so a small error could make them change places.", "In the vibration at 85 cm⁻¹, with the largest move of an atom taken as 0.1 Å, the first-order changes of length include −0.05 to +0.10 Å for Ca–N (2.29 to 2.72 Å long, and changing most at 2.56).", "For the three strongest lines, the sites with at least 15% of the kinetic energy are: Ca3 (35%), Ca2 (24%) and N3 (21%) in the Ag line at 85 cm⁻¹; N1 (44%), N2 (28%) and N3 (16%) in the Bg line at 392 cm⁻¹; Ca2 (61%) and Ca1 (18%) in the Ag line at 148 cm⁻¹. An element's sites are numbered in the structure's order.", "A separate calculation of its harmonic spectrum, by frozen waves, found no imaginary mode at its own wavevectors."]}, "run_times": {"this_property": ["r²SCAN DFPT Γ-point phonons, permittivity and Born charges with their ground state (28 atoms, 24 k-points, further k-points of its own for the field's response): 81 s on 16 vCPUs (AMD EPYC).", "r²SCAN DFPT Raman tensors and χ⁽²⁾ with their ground state (28 atoms, 18 k-points, 48-point k-mesh for the density and further k-points of its own for the field's response): 3.7 min on 16 vCPUs (Intel Xeon).", "Together these used 81 vCPU-minutes."]}}